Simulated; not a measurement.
{"formula": "Ce2Pt2In", "space_group": "P4/mbm", "property": "a calculation that gave no result", "of": {"calculation": "a slab", "settings": {"faces": 3, "most_electrons": 2100, "hybrid_electrons": 1200, "states": true, "thickness": 12, "hybrid": false}, "face": "(1 1 0)", "cut": "2 of 3"}, "method": {"name": "a slab, for the crystal as relaxed in r²SCAN", "program": "dft"}, "notes": ["The remaining notes are on the crystal's structure and ground state.", "r²SCAN leaves the 4f electron of trivalent Ce at the Fermi level, which can make an insulator a metal. A partly filled 4f shell has several states in r²SCAN, and a calculation can end in one that is up to 0.1 eV per atom above the lowest.", "r²SCAN can give a metal moments that are too large, or that the real one lacks, and can choose the wrong order."], "caution": "The crystal's structure or ground state is in some doubt; see the notes after the results.", "structure": {"cell": {"a": 7.853, "c": 3.818}, "sites": [["Ce", "4g", 0.1729, 0.6729, 0], ["Pt", "4h", 0.3689, 0.8689, 0.5], ["In", "2b", 0, 0, 0.5]], "relaxed_in": "r²SCAN", "starting_structure": "a calculated one from the Materials Project"}, "ground_state": {"method": "r²SCAN", "program": "dft", "energy_above_hull_meV_per_atom": 2, "magnetic_order": "antiferromagnetic"}, "notes_on_the_results": {"notes": ["The slab of (1 1 0) gave no values. A run needed more time or memory than it was given.", "The remaining notes are on the crystal's structure and ground state.", "In its magnetic order, a distortion shifts atoms by up to 0.02 Å, which is averaged out in the structure that is given."]}, "run_times": {"this_calculation": ["The learned potential PET-OMat, first guess at the structure, which DFT may not use (20 atoms): 15 s on 4 vCPUs (Intel Xeon).", "The learned potential PET-OMat, screening and relaxations of candidate slabs, 3 runs (at most 96 atoms): from 68 s (1 face) to 3.9 min (8 faces) on 16 vCPUs (AMD EPYC), summing to 6.3 min.", "r²SCAN relaxation in a fixed cell (80 atoms, 9 k-points, spin-polarised, cell with vacuum, 6 steps): 21 min on 16 vCPUs (AMD EPYC).", "r²SCAN relaxation in a fixed cell (80 atoms, 9 k-points, spin-polarised, cell with vacuum, 7 steps): 33 min on 32 vCPUs (AMD EPYC).", "r²SCAN single point (80 atoms, 25 k-points, spin-polarised, cell with vacuum): 39 min on 16 vCPUs (AMD EPYC).", "r²SCAN single point, 2 runs (spin-polarised): 12 min (20 atoms, 600 k-points) and 49 min (80 atoms, 25 k-points, cell with vacuum) on 32 vCPUs (AMD EPYC).", "r²SCAN relaxation in a fixed cell, with its SCF unconverged, 6 runs (40 atoms, spin-polarised, cell with vacuum): from 57 min to 91 min (both of those: 20 k-points) on 16 vCPUs (AMD EPYC), summing to 7.3 h.", "r²SCAN relaxation in a fixed cell, with its SCF unconverged, 2 runs (80 atoms, 15 k-points, spin-polarised, cell with vacuum): 28 to 44 min each on 32 vCPUs (AMD EPYC).", "r²SCAN relaxation in a fixed cell, unfinished (40 atoms, 25 k-points, spin-polarised, cell with vacuum): 5.0 h on 32 vCPUs (AMD EPYC).", "r²SCAN relaxation in a fixed cell, unfinished (40 atoms, 20 k-points, spin-polarised, cell with vacuum): 7.5 h on 16 vCPUs (AMD EPYC).", "r²SCAN relaxation in a fixed cell, out of memory, 4 runs (spin-polarised, cell with vacuum): from 2 s (40 atoms, 20 k-points) to 9 s (80 atoms, 15 k-points) on 32 vCPUs (AMD EPYC), summing to 16 s.", "Together these used 503 vCPU-hours."]}}